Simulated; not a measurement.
{"material": "amorphous Al₀.₇Ca₀.₃O₁.₃₅ on 4H-SiC", "family": "amorphous insulators on GaN and silicon carbide", "design": {"channel": "4H-SiC", "host": "Al", "guest": "Ca", "share": 0.3, "nitrogen": 0}, "what": "one periodic stack of amorphous Al₀.₇Ca₀.₃O₁.₃₅ and 4H-SiC(0001), with two interfaces", "formula": "Al34Ca14C120H24O77Si120", "method": "Quenched from the melt with the learned potential PET-MAD, and partly relaxed in r²SCAN with the channel's inner planes held. The barriers use this stack's line-up, HSE06 edges for the channel, and dielectric-dependent PBE0 edges for the vibrating glass. The channel is two mirrored halves, whose backs are capped with hydrogen and face each other across a gap.", "check_against_measurements": {"summary": "Barriers for holes were compared with 18 photoemission values from three groups, mostly of simple oxides on GaN. A change of insulator within one group's values was 0.63 eV off, against 1.03 eV for predicting no change, but among the metal oxides alone it was hardly better than predicting no change. Barriers for electrons failed the same check (1.6 eV off, no better than no change), and oxynitrides, the interface's own dipole and the other properties are unchecked.", "properties": {"barrier for holes": {"bar": "missed, with an error in a change of 0.63 eV, where 0.5 was allowed and predicting no change gives 1.03", "least_change_taken_as_resolved": "0.65 eV"}}, "failed": {"barrier for electrons": "an error in a change of 1.63 eV, against a bar of 0.50 and 1.60 for predicting no change"}}, "known_limit": "Against 12 measured cases on GaN and SiC, ten of this method's conduction edges were within about 0.8 eV, as often high as low. MgO's was about 3 eV too low, and that of an oxide of Al and Ti 1.5 eV too high. So a change in the barrier for electrons between insulators was no better than predicting none.", "caveats": ["By our own rule, a cell is partly crystallised if its cations' strongest Bragg peak is over half a perfect crystal's. Glassy ones have 0.15 to 0.4 of it, and some lie between.", "The hybrid's gaps of these glasses can miss those of real films by about 2 eV either way. Silica's is 9.9 eV against a measured 8.9 (Afanas'ev and Stesmans, 2000), and MgO's barriers on GaN are 2.3 eV for holes and 0.1 for electrons, against a measured 1.2 and 2.8 (Supardan and colleagues, 2019)."], "against_photoemission": "This very pair wasn't compared. In the check's Al₂O₃ on 4H-SiC, the insulator's conduction edge over the channel's valence edge is 0.82 eV below one group's measured value, and the barrier for holes is 0.71 eV above one group's measured value. This design may miss by another amount.", "quench_ps": 13.8, "partly_crystallised": false, "strongest_bragg_peak_of_the_cations": 0.181, "barriers_ev": {"electrons": 1.092, "holes": 2.636}, "r2scan_gap_at_one_k_point_ev": 2.231, "largest_force_left_ev_angstrom": 0.064, "structure_from_learned_potential": {"lattice_angstrom": [[9.228, 5.328, 0.0], [-9.228, 5.328, 0.0], [0.0, 0.0, 46.388]], "sites_fractional": [["Si", 0.9999, 0.5012, 0.5906], ["Si", 0.1723, 0.8383, 0.59], ["Si", 0.0027, 0.0057, 0.5916], ["Si", 0.1708, 0.3385, 0.5894], ["Si", 0.3353, 0.6689, 0.5909], ["Si", 0.3384, 0.1726, 0.5914], ["Si", 0.501, 0.5067, 0.5893], ["Si", 0.6657, 0.8326, 0.5917], ["Si", 0.5083, 0.0031, 0.5905], ["Si", 0.6682, 0.3398, 0.5899], ["Si", 0.8377, 0.671, 0.59], ["Si", 0.8326, 0.1672, 0.5904], ["C", 0.1679, 0.6686, 0.5774], ["C", 0.3393, 0.0049, 0.5783], ["C", 0.1699, 0.1688, 0.5775], ["C", 0.3349, 0.504, 0.5762], ["C", 0.5023, 0.8349, 0.5769], ["C", 0.5007, 0.338, 0.5767], ["C", 0.6704, 0.6705, 0.5773], ["C", 0.8333, 0.0003, 0.5779], ["C", 0.67, 0.1721, 0.5772], ["C", 0.8355, 0.5036, 0.5766], ["C", 0.0044, 0.8396, 0.5776], ["C", 0.9997, 0.3344, 0.5774], ["Si", 0.1668, 0.6668, 0.5365], ["Si", 0.3343, 0.0009, 0.5367], ["Si", 0.1672, 0.1666, 0.5366], ["Si", 0.3335, 0.5006, 0.536], ["Si", 0.5004, 0.8335, 0.5365], ["Si", 0.4997, 0.334, 0.5362], ["Si", 0.6673, 0.6675, 0.5364], ["Si", 0.8331, 0.9997, 0.5367], ["Si", 0.6675, 0.1676, 0.5363], ["Si", 0.8336, 0.5005, 0.5362], ["Si", 0.0007, 0.8347, 0.5365], ["Si", 0.9995, 0.3334, 0.5364], ["C", 0.1667, 0.5, 0.523], ["C", 0.3333, 0.8333, 0.523], ["C", 0.1667, 1.0, 0.523], ["C", 0.3333, 0.3333, 0.523], ["C", 0.5, 0.6667, 0.523], ["C", 0.5, 0.1667, 0.523], ["C", 0.6667, 0.5, 0.523], ["C", 0.8333, 0.8333, 0.523], ["C", 0.6667, 1.0, 0.523], ["C", 0.8333, 0.3333, 0.523], ["C", 0.0, 0.6667, 0.523], ["C", 0.0, 0.1667, 0.523], ["Si", 0.1667, 0.5, 0.4822], ["Si", 0.3333, 0.8333, 0.4822], ["Si", 0.1667, 1.0, 0.4822], ["Si", 0.3333, 0.3333, 0.4822], ["Si", 0.5, 0.6667, 0.4822], ["Si", 0.5, 0.1667, 0.4822], ["Si", 0.6667, 0.5, 0.4822], ["Si", 0.8333, 0.8333, 0.4822], ["Si", 0.6667, 1.0, 0.4822], ["Si", 0.8333, 0.3333, 0.4822], ["Si", 0.0, 0.6667, 0.4822], ["Si", 0.0, 0.1667, 0.4822], ["C", 0.1667, 0.6667, 0.4686], ["C", 0.3333, 0.0, 0.4686], ["C", 0.1667, 0.1667, 0.4686], ["C", 0.3333, 0.5, 0.4686], ["C", 0.5, 0.8333, 0.4686], ["C", 0.5, 0.3333, 0.4686], ["C", 0.6667, 0.6667, 0.4686], ["C", 0.8333, 0.0, 0.4686], ["C", 0.6667, 0.1667, 0.4686], ["C", 0.8333, 0.5, 0.4686], ["C", 0.0, 0.8333, 0.4686], ["C", 0.0, 0.3333, 0.4686], ["Si", 0.1667, 0.6667, 0.4279], ["Si", 0.3333, 0.0, 0.4279], ["Si", 0.1667, 0.1667, 0.4279], ["Si", 0.3333, 0.5, 0.4279], ["Si", 0.5, 0.8333, 0.4279], ["Si", 0.5, 0.3333, 0.4279], ["Si", 0.6667, 0.6667, 0.4279], ["Si", 0.8333, 0.0, 0.4279], ["Si", 0.6667, 0.1667, 0.4279], ["Si", 0.8333, 0.5, 0.4279], ["Si", 0.0, 0.8333, 0.4279], ["Si", 0.0, 0.3333, 0.4279], ["C", 1.0, 0.5, 0.4145], ["C", 0.1667, 0.8333, 0.4145], ["C", 0.0, 0.0, 0.4145], ["C", 0.1667, 0.3333, 0.4145], ["C", 0.3333, 0.6667, 0.4145], ["C", 0.3333, 0.1667, 0.4145], ["C", 0.5, 0.5, 0.4145], ["C", 0.6667, 0.8333, 0.4145], ["C", 0.5, 1.0, 0.4145], ["C", 0.6667, 0.3333, 0.4145], ["C", 0.8333, 0.6667, 0.4145], ["C", 0.8333, 0.1667, 0.4145], ["Si", 1.0, 0.5, 0.3736], ["Si", 0.1667, 0.8333, 0.3736], ["Si", 0.0, 0.0, 0.3736], ["Si", 0.1667, 0.3333, 0.3736], ["Si", 0.3333, 0.6667, 0.3736], ["Si", 0.3333, 0.1667, 0.3736], ["Si", 0.5, 0.5, 0.3736], ["Si", 0.6667, 0.8333, 0.3736], ["Si", 0.5, 1.0, 0.3736], ["Si", 0.6667, 0.3333, 0.3736], ["Si", 0.8333, 0.6667, 0.3736], ["Si", 0.8333, 0.1667, 0.3736], ["C", 0.1667, 0.6667, 0.3601], ["C", 0.3333, 0.0, 0.3601], ["C", 0.1667, 0.1667, 0.3601], ["C", 0.3333, 0.5, 0.3601], ["C", 0.5, 0.8333, 0.3601], ["C", 0.5, 0.3333, 0.3601], ["C", 0.6667, 0.6667, 0.3601], ["C", 0.8333, 0.0, 0.3601], ["C", 0.6667, 0.1667, 0.3601], ["C", 0.8333, 0.5, 0.3601], ["C", 0.0, 0.8333, 0.3601], ["C", 0.0, 0.3333, 0.3601], ["H", 0.1667, 0.6667, 0.337], ["H", 0.3333, 0.0, 0.337], ["H", 0.1667, 0.1667, 0.337], ["H", 0.3333, 0.5, 0.337], ["H", 0.5, 0.8333, 0.337], ["H", 0.5, 0.3333, 0.337], ["H", 0.6667, 0.6667, 0.337], ["H", 0.8333, 0.0, 0.337], ["H", 0.6667, 0.1667, 0.337], ["H", 0.8333, 0.5, 0.337], ["H", 0.0, 0.8333, 0.337], ["H", 0.0, 0.3333, 0.337], ["Si", 0.9969, 0.5009, 0.9996], ["Si", 0.1633, 0.8388, 0.9994], ["Si", 0.9989, 0.9973, 0.002], ["Si", 0.1651, 0.3327, 0.9997], ["Si", 0.3296, 0.6614, 0.9977], ["Si", 0.3365, 0.1697, 0.0022], ["Si", 0.4977, 0.4968, 0.9991], ["Si", 0.6645, 0.8318, 0.0001], ["Si", 0.497, 0.9974, 0.9992], ["Si", 0.6686, 0.3304, 0.9997], ["Si", 0.8311, 0.6638, 0.9993], ["Si", 0.8331, 0.1618, 0.998], ["C", 0.1664, 0.67, 0.0117], ["C", 0.3322, 0.9999, 0.0135], ["C", 0.1663, 0.1664, 0.0137], ["C", 0.3323, 0.4986, 0.0133], ["C", 0.4959, 0.8298, 0.0123], ["C", 0.5028, 0.3344, 0.0138], ["C", 0.6643, 0.6642, 0.0126], ["C", 0.8321, 0.9982, 0.0141], ["C", 0.6662, 0.1622, 0.0126], ["C", 0.8312, 0.4992, 0.0136], ["C", 0.9969, 0.8301, 0.0142], ["C", 0.9973, 0.3322, 0.0124], ["Si", 0.1669, 0.6675, 0.0535], ["Si", 0.3331, 0.9995, 0.0544], ["Si", 0.1666, 0.1671, 0.0545], ["Si", 0.3333, 0.5002, 0.0539], ["Si", 0.499, 0.8324, 0.0536], ["Si", 0.5009, 0.3341, 0.0544], ["Si", 0.6661, 0.666, 0.0539], ["Si", 0.8329, 0.9999, 0.0544], ["Si", 0.6669, 0.1657, 0.0537], ["Si", 0.8329, 0.4999, 0.0541], ["Si", 0.9993, 0.8322, 0.0546], ["Si", 0.9992, 0.3329, 0.0536], ["C", 0.1667, 0.5, 0.0677], ["C", 0.3333, 0.8333, 0.0677], ["C", 0.1667, 1.0, 0.0677], ["C", 0.3333, 0.3333, 0.0677], ["C", 0.5, 0.6667, 0.0677], ["C", 0.5, 0.1667, 0.0677], ["C", 0.6667, 0.5, 0.0677], ["C", 0.8333, 0.8333, 0.0677], ["C", 0.6667, 1.0, 0.0677], ["C", 0.8333, 0.3333, 0.0677], ["C", 0.0, 0.6667, 0.0677], ["C", 0.0, 0.1667, 0.0677], ["Si", 0.1667, 0.5, 0.1086], ["Si", 0.3333, 0.8333, 0.1086], ["Si", 0.1667, 1.0, 0.1086], ["Si", 0.3333, 0.3333, 0.1086], ["Si", 0.5, 0.6667, 0.1086], ["Si", 0.5, 0.1667, 0.1086], ["Si", 0.6667, 0.5, 0.1086], ["Si", 0.8333, 0.8333, 0.1086], ["Si", 0.6667, 1.0, 0.1086], ["Si", 0.8333, 0.3333, 0.1086], ["Si", 0.0, 0.6667, 0.1086], ["Si", 0.0, 0.1667, 0.1086], ["C", 0.1667, 0.6667, 0.1222], ["C", 0.3333, 0.0, 0.1222], ["C", 0.1667, 0.1667, 0.1222], ["C", 0.3333, 0.5, 0.1222], ["C", 0.5, 0.8333, 0.1222], ["C", 0.5, 0.3333, 0.1222], ["C", 0.6667, 0.6667, 0.1222], ["C", 0.8333, 0.0, 0.1222], ["C", 0.6667, 0.1667, 0.1222], ["C", 0.8333, 0.5, 0.1222], ["C", 0.0, 0.8333, 0.1222], ["C", 0.0, 0.3333, 0.1222], ["Si", 0.1667, 0.6667, 0.1628], ["Si", 0.3333, 0.0, 0.1628], ["Si", 0.1667, 0.1667, 0.1628], ["Si", 0.3333, 0.5, 0.1628], ["Si", 0.5, 0.8333, 0.1628], ["Si", 0.5, 0.3333, 0.1628], ["Si", 0.6667, 0.6667, 0.1628], ["Si", 0.8333, 0.0, 0.1628], ["Si", 0.6667, 0.1667, 0.1628], ["Si", 0.8333, 0.5, 0.1628], ["Si", 0.0, 0.8333, 0.1628], ["Si", 0.0, 0.3333, 0.1628], ["C", 1.0, 0.5, 0.1763], ["C", 0.1667, 0.8333, 0.1763], ["C", 0.0, 0.0, 0.1763], ["C", 0.1667, 0.3333, 0.1763], ["C", 0.3333, 0.6667, 0.1763], ["C", 0.3333, 0.1667, 0.1763], ["C", 0.5, 0.5, 0.1763], ["C", 0.6667, 0.8333, 0.1763], ["C", 0.5, 1.0, 0.1763], ["C", 0.6667, 0.3333, 0.1763], ["C", 0.8333, 0.6667, 0.1763], ["C", 0.8333, 0.1667, 0.1763], ["Si", 1.0, 0.5, 0.2171], ["Si", 0.1667, 0.8333, 0.2171], ["Si", 0.0, 0.0, 0.2171], ["Si", 0.1667, 0.3333, 0.2171], ["Si", 0.3333, 0.6667, 0.2171], ["Si", 0.3333, 0.1667, 0.2171], ["Si", 0.5, 0.5, 0.2171], ["Si", 0.6667, 0.8333, 0.2171], ["Si", 0.5, 1.0, 0.2171], ["Si", 0.6667, 0.3333, 0.2171], ["Si", 0.8333, 0.6667, 0.2171], ["Si", 0.8333, 0.1667, 0.2171], ["C", 0.1667, 0.6667, 0.2307], ["C", 0.3333, 0.0, 0.2307], ["C", 0.1667, 0.1667, 0.2307], ["C", 0.3333, 0.5, 0.2307], ["C", 0.5, 0.8333, 0.2307], ["C", 0.5, 0.3333, 0.2307], ["C", 0.6667, 0.6667, 0.2307], ["C", 0.8333, 0.0, 0.2307], ["C", 0.6667, 0.1667, 0.2307], ["C", 0.8333, 0.5, 0.2307], ["C", 0.0, 0.8333, 0.2307], ["C", 0.0, 0.3333, 0.2307], ["H", 0.1667, 0.6667, 0.2538], ["H", 0.3333, 0.0, 0.2538], ["H", 0.1667, 0.1667, 0.2538], ["H", 0.3333, 0.5, 0.2538], ["H", 0.5, 0.8333, 0.2538], ["H", 0.5, 0.3333, 0.2538], ["H", 0.6667, 0.6667, 0.2538], ["H", 0.8333, 0.0, 0.2538], ["H", 0.6667, 0.1667, 0.2538], ["H", 0.8333, 0.5, 0.2538], ["H", 0.0, 0.8333, 0.2538], ["H", 0.0, 0.3333, 0.2538], ["Al", 0.3828, 0.328, 0.9407], ["Al", 0.6407, 0.132, 0.8741], ["O", 0.5123, 0.8182, 0.9121], ["O", 0.6604, 0.6989, 0.6877], ["O", 0.6094, 0.2756, 0.865], ["O", 0.7861, 0.3952, 0.7163], ["O", 0.0161, 0.2137, 0.824], ["Ca", 0.8493, 0.9748, 0.759], ["O", 0.4778, 0.994, 0.9641], ["O", 0.3877, 0.5288, 0.6768], ["Al", 0.9201, 0.1267, 0.6992], ["Al", 0.9755, 0.5447, 0.93], ["O", 0.8358, 0.1757, 0.725], ["O", 0.8553, 0.8749, 0.9222], ["O", 0.0663, 0.1676, 0.7676], ["O", 0.9802, 0.6781, 0.675], ["O", 0.8632, 0.4909, 0.8492], ["O", 0.3198, 0.6422, 0.9624], ["O", 0.6571, 0.3515, 0.6248], ["Al", 0.7327, 0.4587, 0.877], ["O", 0.2089, 0.3455, 0.7213], ["Al", 0.0285, 0.9041, 0.8441], ["O", 0.0291, 0.7247, 0.9169], ["O", 0.493, 0.9683, 0.8621], ["O", 0.6309, 0.877, 0.7337], ["O", 0.0285, 0.2151, 0.885], ["Al", 0.2022, 0.2607, 0.8954], ["O", 0.558, 0.395, 0.6753], ["O", 0.6767, 0.6042, 0.827], ["Al", 0.6919, 0.2046, 0.713], ["Al", 0.2041, 0.4317, 0.689], ["O", 0.8607, 0.6806, 0.6253], ["O", 0.9921, 0.5113, 0.626], ["O", 0.8344, 0.1556, 0.6268], ["O", 0.165, 0.5389, 0.7688], ["O", 0.9187, 0.8154, 0.7664], ["Al", 0.9638, 0.819, 0.9427], ["O", 0.3265, 0.944, 0.9156], ["O", 0.8353, 0.1373, 0.9628], ["O", 0.6256, 0.1252, 0.9129], ["Al", 0.2162, 0.485, 0.9411], ["O", 0.6108, 0.0434, 0.7857], ["O", 0.663, 0.1548, 0.6752], ["O", 0.3433, 0.665, 0.6255], ["O", 0.0399, 0.2631, 0.6747], ["Ca", 0.8705, 0.8311, 0.6626], ["O", 0.6536, 0.8206, 0.6274], ["O", 0.2273, 0.1394, 0.9189], ["Al", 0.1181, 0.7044, 0.7007], ["O", 0.0562, 0.6722, 0.7364], ["O", 0.5006, 0.5111, 0.625], ["O", 0.1407, 0.552, 0.6945], ["Al", 0.5064, 0.3599, 0.64], ["O", 0.7917, 0.1613, 0.8553], ["Ca", 0.3663, 0.9982, 0.6562], ["Ca", 0.3602, 0.5206, 0.7637], ["O", 0.1723, 0.3358, 0.9646], ["Ca", 0.4922, 0.2874, 0.7604], ["Al", 0.011, 0.1912, 0.6398], ["Al", 0.1448, 0.1985, 0.802], ["O", 0.6788, 0.3264, 0.9653], ["O", 0.7886, 0.9895, 0.6765], ["Al", 0.1817, 0.8068, 0.8923], ["O", 0.7001, 0.605, 0.8832], ["O", 0.5399, 0.4892, 0.7344], ["O", 0.9906, 0.9848, 0.9663], ["Al", 0.4781, 0.678, 0.649], ["Ca", 0.7898, 0.4099, 0.6676], ["O", 0.8695, 0.9161, 0.8536], ["Al", 0.017, 0.6763, 0.6389], ["Ca", 0.7795, 0.2464, 0.8096], ["O", 0.113, 0.0205, 0.8131], ["O", 0.2997, 0.2825, 0.8641], ["Ca", 0.6163, 0.6709, 0.9274], ["O", 0.3457, 0.1779, 0.9664], ["O", 0.5161, 0.8414, 0.6706], ["Al", 0.8179, 0.568, 0.8193], ["Al", 0.5309, 0.514, 0.6973], ["O", 0.1538, 0.9199, 0.8692], ["Al", 0.0547, 0.8582, 0.7912], ["Al", 0.6342, 0.8444, 0.6977], ["Al", 0.524, 0.8934, 0.7613], ["O", 0.5233, 0.1292, 0.7287], ["O", 0.1995, 0.8258, 0.7899], ["Al", 0.4944, 0.9536, 0.9288], ["O", 0.8118, 0.4294, 0.9097], ["O", 0.0013, 0.0248, 0.6276], ["Al", 0.6551, 0.2929, 0.9294], ["O", 0.9641, 0.7487, 0.8222], ["O", 0.7727, 0.4509, 0.7889], ["Ca", 0.0266, 0.4307, 0.8713], ["O", 0.0021, 0.0389, 0.7143], ["O", 0.6741, 0.8413, 0.9648], ["O", 0.2531, 0.7113, 0.8731], ["O", 0.5313, 0.0087, 0.6253], ["Al", 0.3401, 0.9947, 0.7273], ["O", 0.1021, 0.5017, 0.9158], ["O", 0.3556, 0.8538, 0.7445], ["O", 0.2757, 0.1074, 0.7408], ["Al", 0.4454, 0.7921, 0.8769], ["Al", 0.7039, 0.7263, 0.8559], ["Ca", 0.4361, 0.4663, 0.8366], ["Al", 0.6631, 0.0178, 0.6519], ["Al", 0.8382, 0.9834, 0.9495], ["O", 0.1619, 0.3328, 0.6241], ["Al", 0.2688, 0.0292, 0.9422], ["O", 0.2476, 0.8932, 0.696], ["O", 0.532, 0.7171, 0.8569], ["Ca", 0.4032, 0.8671, 0.8168], ["Ca", 0.0008, 0.4177, 0.7367], ["Ca", 0.3747, 0.1372, 0.879], ["O", 0.3104, 0.42, 0.9177], ["Al", 0.1976, 0.7119, 0.7625], ["O", 0.995, 0.5075, 0.965], ["O", 0.4917, 0.484, 0.9636], ["O", 0.5107, 0.3135, 0.9183], ["O", 0.3298, 0.3364, 0.7958], ["Al", 0.9264, 0.1127, 0.8554], ["O", 0.8398, 0.671, 0.9637], ["O", 0.3605, 0.1891, 0.6273], ["O", 0.17, 0.8336, 0.6259], ["Al", 0.1513, 0.1666, 0.7352], ["O", 0.151, 0.8727, 0.9634], ["O", 0.4539, 0.744, 0.7845], ["Ca", 0.8104, 0.5919, 0.746]]}, "structure_after_r2scan": {"lattice_angstrom": [[9.228, 5.328, 0.0], [-9.228, 5.328, 0.0], [0.0, 0.0, 46.388]], "sites_fractional": [["Si", 0.9996, 0.4991, 0.5906], ["Si", 0.1717, 0.8365, 0.5905], ["Si", 0.0024, 0.0035, 0.5917], ["Si", 0.1706, 0.3368, 0.5898], ["Si", 0.3346, 0.6671, 0.5911], ["Si", 0.3376, 0.171, 0.5916], ["Si", 0.5012, 0.5058, 0.5896], ["Si", 0.6659, 0.8327, 0.5917], ["Si", 0.5075, 0.0007, 0.5909], ["Si", 0.6682, 0.3381, 0.59], ["Si", 0.838, 0.6695, 0.5906], ["Si", 0.8328, 0.1658, 0.5907], ["C", 0.1676, 0.6674, 0.5776], ["C", 0.3388, 0.0034, 0.5787], ["C", 0.1697, 0.1675, 0.5776], ["C", 0.3349, 0.5024, 0.5764], ["C", 0.5015, 0.8334, 0.5769], ["C", 0.5007, 0.3371, 0.5769], ["C", 0.6706, 0.6696, 0.5777], ["C", 0.8336, 0.9995, 0.5778], ["C", 0.6696, 0.1704, 0.5775], ["C", 0.8352, 0.5021, 0.5767], ["C", 0.0041, 0.838, 0.5777], ["C", 1.0, 0.3332, 0.5774], ["Si", 0.1668, 0.6666, 0.5367], ["Si", 0.3342, 0.0005, 0.5369], ["Si", 0.1673, 0.1663, 0.5367], ["Si", 0.3334, 0.5003, 0.5362], ["Si", 0.5002, 0.8332, 0.5366], ["Si", 0.4996, 0.3339, 0.5363], ["Si", 0.6675, 0.6674, 0.5366], ["Si", 0.8331, 0.9995, 0.5368], ["Si", 0.6675, 0.1673, 0.5366], ["Si", 0.8335, 0.5003, 0.5363], ["Si", 0.0007, 0.8345, 0.5367], ["Si", 0.9995, 0.3332, 0.5365], ["C", 0.1667, 0.5, 0.523], ["C", 0.3333, 0.8333, 0.523], ["C", 0.1667, 1.0, 0.523], ["C", 0.3333, 0.3333, 0.523], ["C", 0.5, 0.6667, 0.523], ["C", 0.5, 0.1667, 0.523], ["C", 0.6667, 0.5, 0.523], ["C", 0.8333, 0.8333, 0.523], ["C", 0.6667, 1.0, 0.523], ["C", 0.8333, 0.3333, 0.523], ["C", 0.0, 0.6667, 0.523], ["C", 0.0, 0.1667, 0.523], ["Si", 0.1667, 0.5, 0.4822], ["Si", 0.3333, 0.8333, 0.4822], ["Si", 0.1667, 1.0, 0.4822], ["Si", 0.3333, 0.3333, 0.4822], ["Si", 0.5, 0.6667, 0.4822], ["Si", 0.5, 0.1667, 0.4822], ["Si", 0.6667, 0.5, 0.4822], ["Si", 0.8333, 0.8333, 0.4822], ["Si", 0.6667, 1.0, 0.4822], ["Si", 0.8333, 0.3333, 0.4822], ["Si", 0.0, 0.6667, 0.4822], ["Si", 0.0, 0.1667, 0.4822], ["C", 0.1667, 0.6667, 0.4686], ["C", 0.3333, 0.0, 0.4686], ["C", 0.1667, 0.1667, 0.4686], ["C", 0.3333, 0.5, 0.4686], ["C", 0.5, 0.8333, 0.4686], ["C", 0.5, 0.3333, 0.4686], ["C", 0.6667, 0.6667, 0.4686], ["C", 0.8333, 0.0, 0.4686], ["C", 0.6667, 0.1667, 0.4686], ["C", 0.8333, 0.5, 0.4686], ["C", 0.0, 0.8333, 0.4686], ["C", 0.0, 0.3333, 0.4686], ["Si", 0.1667, 0.6667, 0.4279], ["Si", 0.3333, 0.0, 0.4279], ["Si", 0.1667, 0.1667, 0.4279], ["Si", 0.3333, 0.5, 0.4279], ["Si", 0.5, 0.8333, 0.4279], ["Si", 0.5, 0.3333, 0.4279], ["Si", 0.6667, 0.6667, 0.4279], ["Si", 0.8333, 0.0, 0.4279], ["Si", 0.6667, 0.1667, 0.4279], ["Si", 0.8333, 0.5, 0.4279], ["Si", 0.0, 0.8333, 0.4279], ["Si", 0.0, 0.3333, 0.4279], ["C", 1.0, 0.5, 0.4145], ["C", 0.1667, 0.8333, 0.4145], ["C", 0.0, 0.0, 0.4145], ["C", 0.1667, 0.3333, 0.4145], ["C", 0.3333, 0.6667, 0.4145], ["C", 0.3333, 0.1667, 0.4145], ["C", 0.5, 0.5, 0.4145], ["C", 0.6667, 0.8333, 0.4145], ["C", 0.5, 1.0, 0.4145], ["C", 0.6667, 0.3333, 0.4145], ["C", 0.8333, 0.6667, 0.4145], ["C", 0.8333, 0.1667, 0.4145], ["Si", 1.0, 0.5, 0.3736], ["Si", 0.1667, 0.8333, 0.3736], ["Si", 0.0, 0.0, 0.3736], ["Si", 0.1667, 0.3333, 0.3736], ["Si", 0.3333, 0.6667, 0.3736], ["Si", 0.3333, 0.1667, 0.3736], ["Si", 0.5, 0.5, 0.3736], ["Si", 0.6667, 0.8333, 0.3736], ["Si", 0.5, 1.0, 0.3736], ["Si", 0.6667, 0.3333, 0.3736], ["Si", 0.8333, 0.6667, 0.3736], ["Si", 0.8333, 0.1667, 0.3736], ["C", 0.1667, 0.6667, 0.3601], ["C", 0.3333, 0.0, 0.3601], ["C", 0.1667, 0.1667, 0.3601], ["C", 0.3333, 0.5, 0.3601], ["C", 0.5, 0.8333, 0.3601], ["C", 0.5, 0.3333, 0.3601], ["C", 0.6667, 0.6667, 0.3601], ["C", 0.8333, 0.0, 0.3601], ["C", 0.6667, 0.1667, 0.3601], ["C", 0.8333, 0.5, 0.3601], ["C", 0.0, 0.8333, 0.3601], ["C", 0.0, 0.3333, 0.3601], ["H", 0.1667, 0.6667, 0.337], ["H", 0.3333, 0.0, 0.337], ["H", 0.1667, 0.1667, 0.337], ["H", 0.3333, 0.5, 0.337], ["H", 0.5, 0.8333, 0.337], ["H", 0.5, 0.3333, 0.337], ["H", 0.6667, 0.6667, 0.337], ["H", 0.8333, 0.0, 0.337], ["H", 0.6667, 0.1667, 0.337], ["H", 0.8333, 0.5, 0.337], ["H", 0.0, 0.8333, 0.337], ["H", 0.0, 0.3333, 0.337], ["Si", 0.9955, 0.4996, 0.9999], ["Si", 0.162, 0.8374, 0.9997], ["Si", 0.9978, 0.9963, 0.0023], ["Si", 0.164, 0.3316, 0.0002], ["Si", 0.3279, 0.6597, 0.9979], ["Si", 0.3344, 0.1683, 0.0025], ["Si", 0.4964, 0.4954, 0.9994], ["Si", 0.6635, 0.8314, 0.0003], ["Si", 0.4953, 0.9967, 0.9994], ["Si", 0.6671, 0.3294, 0.9999], ["Si", 0.83, 0.6632, 0.9996], ["Si", 0.8322, 0.1613, 0.9983], ["C", 0.1652, 0.6689, 0.0119], ["C", 0.331, 0.999, 0.0137], ["C", 0.1649, 0.1653, 0.014], ["C", 0.3315, 0.4977, 0.0135], ["C", 0.4947, 0.8292, 0.0122], ["C", 0.5014, 0.3331, 0.014], ["C", 0.6631, 0.6635, 0.0126], ["C", 0.8312, 0.9974, 0.0143], ["C", 0.6649, 0.1614, 0.0127], ["C", 0.83, 0.4983, 0.0137], ["C", 0.9959, 0.8293, 0.0144], ["C", 0.9965, 0.3315, 0.0127], ["Si", 0.1667, 0.6675, 0.0535], ["Si", 0.3329, 0.9993, 0.0544], ["Si", 0.1662, 0.1668, 0.0546], ["Si", 0.3332, 0.5, 0.054], ["Si", 0.4987, 0.8322, 0.0536], ["Si", 0.5007, 0.3338, 0.0544], ["Si", 0.6658, 0.6658, 0.0538], ["Si", 0.8327, 0.9997, 0.0545], ["Si", 0.6667, 0.1654, 0.0537], ["Si", 0.8326, 0.4998, 0.0541], ["Si", 0.9991, 0.8319, 0.0546], ["Si", 0.9989, 0.3327, 0.0537], ["C", 0.1667, 0.5, 0.0677], ["C", 0.3333, 0.8333, 0.0677], ["C", 0.1667, 1.0, 0.0677], ["C", 0.3333, 0.3333, 0.0677], ["C", 0.5, 0.6667, 0.0677], ["C", 0.5, 0.1667, 0.0677], ["C", 0.6667, 0.5, 0.0677], ["C", 0.8333, 0.8333, 0.0677], ["C", 0.6667, 1.0, 0.0677], ["C", 0.8333, 0.3333, 0.0677], ["C", 0.0, 0.6667, 0.0677], ["C", 0.0, 0.1667, 0.0677], ["Si", 0.1667, 0.5, 0.1086], ["Si", 0.3333, 0.8333, 0.1086], ["Si", 0.1667, 1.0, 0.1086], ["Si", 0.3333, 0.3333, 0.1086], ["Si", 0.5, 0.6667, 0.1086], ["Si", 0.5, 0.1667, 0.1086], ["Si", 0.6667, 0.5, 0.1086], ["Si", 0.8333, 0.8333, 0.1086], ["Si", 0.6667, 1.0, 0.1086], ["Si", 0.8333, 0.3333, 0.1086], ["Si", 0.0, 0.6667, 0.1086], ["Si", 0.0, 0.1667, 0.1086], ["C", 0.1667, 0.6667, 0.1222], ["C", 0.3333, 0.0, 0.1222], ["C", 0.1667, 0.1667, 0.1222], ["C", 0.3333, 0.5, 0.1222], ["C", 0.5, 0.8333, 0.1222], ["C", 0.5, 0.3333, 0.1222], ["C", 0.6667, 0.6667, 0.1222], ["C", 0.8333, 0.0, 0.1222], ["C", 0.6667, 0.1667, 0.1222], ["C", 0.8333, 0.5, 0.1222], ["C", 0.0, 0.8333, 0.1222], ["C", 0.0, 0.3333, 0.1222], ["Si", 0.1667, 0.6667, 0.1628], ["Si", 0.3333, 0.0, 0.1628], ["Si", 0.1667, 0.1667, 0.1628], ["Si", 0.3333, 0.5, 0.1628], ["Si", 0.5, 0.8333, 0.1628], ["Si", 0.5, 0.3333, 0.1628], ["Si", 0.6667, 0.6667, 0.1628], ["Si", 0.8333, 0.0, 0.1628], ["Si", 0.6667, 0.1667, 0.1628], ["Si", 0.8333, 0.5, 0.1628], ["Si", 0.0, 0.8333, 0.1628], ["Si", 0.0, 0.3333, 0.1628], ["C", 1.0, 0.5, 0.1763], ["C", 0.1667, 0.8333, 0.1763], ["C", 0.0, 0.0, 0.1763], ["C", 0.1667, 0.3333, 0.1763], ["C", 0.3333, 0.6667, 0.1763], ["C", 0.3333, 0.1667, 0.1763], ["C", 0.5, 0.5, 0.1763], ["C", 0.6667, 0.8333, 0.1763], ["C", 0.5, 1.0, 0.1763], ["C", 0.6667, 0.3333, 0.1763], ["C", 0.8333, 0.6667, 0.1763], ["C", 0.8333, 0.1667, 0.1763], ["Si", 1.0, 0.5, 0.2171], ["Si", 0.1667, 0.8333, 0.2171], ["Si", 0.0, 0.0, 0.2171], ["Si", 0.1667, 0.3333, 0.2171], ["Si", 0.3333, 0.6667, 0.2171], ["Si", 0.3333, 0.1667, 0.2171], ["Si", 0.5, 0.5, 0.2171], ["Si", 0.6667, 0.8333, 0.2171], ["Si", 0.5, 1.0, 0.2171], ["Si", 0.6667, 0.3333, 0.2171], ["Si", 0.8333, 0.6667, 0.2171], ["Si", 0.8333, 0.1667, 0.2171], ["C", 0.1667, 0.6667, 0.2307], ["C", 0.3333, 0.0, 0.2307], ["C", 0.1667, 0.1667, 0.2307], ["C", 0.3333, 0.5, 0.2307], ["C", 0.5, 0.8333, 0.2307], ["C", 0.5, 0.3333, 0.2307], ["C", 0.6667, 0.6667, 0.2307], ["C", 0.8333, 0.0, 0.2307], ["C", 0.6667, 0.1667, 0.2307], ["C", 0.8333, 0.5, 0.2307], ["C", 0.0, 0.8333, 0.2307], ["C", 0.0, 0.3333, 0.2307], ["H", 0.1667, 0.6667, 0.2538], ["H", 0.3333, 0.0, 0.2538], ["H", 0.1667, 0.1667, 0.2538], ["H", 0.3333, 0.5, 0.2538], ["H", 0.5, 0.8333, 0.2538], ["H", 0.5, 0.3333, 0.2538], ["H", 0.6667, 0.6667, 0.2538], ["H", 0.8333, 0.0, 0.2538], ["H", 0.6667, 0.1667, 0.2538], ["H", 0.8333, 0.5, 0.2538], ["H", 0.0, 0.8333, 0.2538], ["H", 0.0, 0.3333, 0.2538], ["Al", 0.3796, 0.3249, 0.9413], ["Al", 0.6364, 0.1246, 0.8743], ["O", 0.5099, 0.8117, 0.9126], ["O", 0.6717, 0.688, 0.69], ["O", 0.6051, 0.2688, 0.8663], ["O", 0.7889, 0.383, 0.7157], ["O", 0.0081, 0.198, 0.8233], ["Ca", 0.85, 0.9561, 0.759], ["O", 0.4729, 0.9922, 0.9642], ["O", 0.3922, 0.5202, 0.6775], ["Al", 0.9209, 0.114, 0.6993], ["Al", 0.9708, 0.5393, 0.9305], ["O", 0.838, 0.1642, 0.7251], ["O", 0.8537, 0.8735, 0.9226], ["O", 0.0652, 0.1504, 0.7673], ["O", 0.9851, 0.6697, 0.6755], ["O", 0.8598, 0.484, 0.8505], ["O", 0.3163, 0.6383, 0.9628], ["O", 0.6563, 0.3492, 0.625], ["Al", 0.728, 0.4523, 0.8778], ["O", 0.2106, 0.3316, 0.7214], ["Al", 0.0232, 0.8925, 0.8446], ["O", 0.0264, 0.72, 0.9176], ["O", 0.4881, 0.9598, 0.8627], ["O", 0.6326, 0.8638, 0.7337], ["O", 0.0231, 0.2086, 0.8849], ["Al", 0.1953, 0.2511, 0.8959], ["O", 0.5558, 0.382, 0.6756], ["O", 0.6713, 0.5913, 0.8279], ["Al", 0.6933, 0.1918, 0.7128], ["Al", 0.2074, 0.4197, 0.6892], ["O", 0.8624, 0.6779, 0.6259], ["O", 0.9912, 0.5061, 0.6261], ["O", 0.8353, 0.1529, 0.6271], ["O", 0.1635, 0.5246, 0.7695], ["O", 0.9209, 0.7995, 0.7669], ["Al", 0.9638, 0.8188, 0.943], ["O", 0.3243, 0.9376, 0.9159], ["O", 0.8353, 0.1368, 0.9632], ["O", 0.6243, 0.1188, 0.9134], ["Al", 0.2128, 0.4803, 0.9415], ["O", 0.6134, 0.0245, 0.7864], ["O", 0.6605, 0.1385, 0.6755], ["O", 0.3404, 0.6603, 0.6257], ["O", 0.0418, 0.252, 0.6751], ["Ca", 0.8797, 0.8265, 0.664], ["O", 0.6533, 0.8243, 0.6275], ["O", 0.22, 0.1285, 0.9191], ["Al", 0.1233, 0.6941, 0.7008], ["O", 0.0596, 0.66, 0.7365], ["O", 0.5013, 0.5111, 0.6257], ["O", 0.1459, 0.5412, 0.6951], ["Al", 0.5061, 0.3568, 0.64], ["O", 0.7852, 0.1504, 0.8551], ["Ca", 0.3671, 0.9982, 0.6564], ["Ca", 0.3587, 0.5049, 0.7636], ["O", 0.1711, 0.3332, 0.9651], ["Ca", 0.4946, 0.2762, 0.7611], ["Al", 0.0109, 0.1862, 0.6397], ["Al", 0.1403, 0.1835, 0.802], ["O", 0.6761, 0.3243, 0.9655], ["O", 0.7886, 0.9773, 0.6767], ["Al", 0.1787, 0.7999, 0.893], ["O", 0.6948, 0.5985, 0.8842], ["O", 0.5409, 0.4754, 0.735], ["O", 0.9881, 0.9829, 0.9668], ["Al", 0.4731, 0.6654, 0.6485], ["Ca", 0.7895, 0.3946, 0.6667], ["O", 0.8641, 0.9058, 0.8537], ["Al", 0.018, 0.6708, 0.6392], ["Ca", 0.7841, 0.2303, 0.8086], ["O", 0.1106, 0.0072, 0.8135], ["O", 0.2933, 0.2752, 0.8644], ["Ca", 0.6196, 0.6689, 0.9287], ["O", 0.3417, 0.1754, 0.9667], ["O", 0.5164, 0.8244, 0.6712], ["Al", 0.813, 0.5556, 0.8199], ["Al", 0.5356, 0.504, 0.6979], ["O", 0.1487, 0.9108, 0.8697], ["Al", 0.0555, 0.8436, 0.7921], ["Al", 0.6368, 0.83, 0.6978], ["Al", 0.5261, 0.8775, 0.7615], ["O", 0.5282, 0.1181, 0.7301], ["O", 0.1991, 0.809, 0.7912], ["Al", 0.4921, 0.9474, 0.9293], ["O", 0.806, 0.4249, 0.9108], ["O", 0.0016, 0.0205, 0.6278], ["Al", 0.6502, 0.2855, 0.9299], ["O", 0.9597, 0.7367, 0.8229], ["O", 0.7703, 0.4383, 0.7895], ["Ca", 0.029, 0.4304, 0.8717], ["O", 0.0034, 0.0252, 0.714], ["O", 0.6733, 0.842, 0.965], ["O", 0.2483, 0.7013, 0.8743], ["O", 0.5283, 0.0017, 0.6258], ["Al", 0.3452, 0.9833, 0.7278], ["O", 0.0962, 0.4942, 0.9164], ["O", 0.3571, 0.8418, 0.7456], ["O", 0.2784, 0.0945, 0.7411], ["Al", 0.4409, 0.7838, 0.8777], ["Al", 0.6975, 0.7161, 0.8563], ["Ca", 0.4288, 0.4566, 0.8365], ["Al", 0.6592, 0.9992, 0.6514], ["Al", 0.8378, 0.9833, 0.9497], ["O", 0.1615, 0.3294, 0.6245], ["Al", 0.2717, 0.0266, 0.9426], ["O", 0.2543, 0.8831, 0.6963], ["O", 0.5262, 0.7096, 0.8567], ["Ca", 0.4121, 0.854, 0.8171], ["Ca", 0.0044, 0.4069, 0.7362], ["Ca", 0.3688, 0.1297, 0.8792], ["O", 0.3036, 0.4113, 0.918], ["Al", 0.1978, 0.6986, 0.7632], ["O", 0.9929, 0.505, 0.9654], ["O", 0.4897, 0.4814, 0.9639], ["O", 0.5029, 0.3018, 0.9192], ["O", 0.3249, 0.3225, 0.7962], ["Al", 0.921, 0.1036, 0.8554], ["O", 0.8384, 0.6715, 0.964], ["O", 0.3593, 0.1874, 0.6274], ["O", 0.1692, 0.8303, 0.6264], ["Al", 0.1528, 0.1521, 0.7352], ["O", 0.1503, 0.8719, 0.9639], ["O", 0.4559, 0.7266, 0.7844], ["Ca", 0.8113, 0.5784, 0.7459]]}, "definitions": "The barrier for holes is the channel's valence edge less the insulator's, and that for electrons is the insulator's conduction edge less the channel's. By our own rule, the glass's valence edge passes over one filled level for every 20 anions, which in oxides usually puts it 0.2 to 0.7 eV under the highest, and with nitrogen can put it further. Its conduction edge passes over up to as many empty levels that are spread over fewer than ten atoms.", "run_times": ["r²SCAN and HSE06 on the channel's crystal (8 atoms): 8 s on 16 vCPUs (Intel Xeon).", "melt, quench and vibrations of the glass with PET-MAD, 6 runs (120 atoms): 1,281 to 2,503 s each on 4 vCPUs (AMD EPYC, Intel Xeon).", "r²SCAN relaxation of the glass in the DFT code, 6 runs (120 atoms): 113 to 518 s each on 16 vCPUs (AMD EPYC, Intel Xeon).", "levels of the glass in the DFT code, once with HSE06 and twice with dielectric-dependent PBE0, 6 runs (120 atoms): 210 to 281 s each on 16 vCPUs (AMD EPYC).", "melt and quench of the insulator on the channel with PET-MAD, 10 runs (293 atoms): 1,197 to 1,893 s each on 16 vCPUs (AMD EPYC).", "r²SCAN relaxation of the stack in the DFT code, 10 runs (389 atoms): 230 to 676 s each on 16 vCPUs (Intel Xeon)."]}